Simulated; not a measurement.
{"formula": "Ba2PN3", "space_group": "Cmce", "property": "relaxed structure and formation energy", "method": {"name": "r²SCAN", "program": "dft", "known_error": "On compounds other than oxides and halides in our tests, it missed measured formation enthalpies by 0.06 eV per atom and volumes by 1.6% on average. Its competing phases and elements may have used any of our builds. Put on one zero, their energies agreed within 0.13 meV per atom in nine of ten, but about one magnetic run in fifty ended in another state."}, "notes": ["A learned potential took the relaxation's first steps, and DFT finished it. No distortion of lower symmetry was looked for, except any that an order of spins or orbitals brings, so the crystal may be unstable against one.", "The hull is built from a list of measured and predicted phases of these elements, in the same method. Most of those were relaxed by a learned potential and then loosely by DFT, which in a few left the potential's cell as it was.", "A label such as Ba1 counts that element's sites, in the structure's order.", "The formation energy is relative to bcc Ba, black P (measured enthalpies usually start from red P or else from white P, which lies higher) and N₂ molecules.", "The gap in r²SCAN is typically 20 to 30% too narrow, by our tests."], "values": {"formation_energy_eV_per_atom": -1.071, "energy_above_hull_meV_per_atom": 41, "cohesive_energy_eV_per_atom": 4.71, "band_gap_eV": 1.79, "gap_is_direct": true, "least_direct_gap_eV": 1.79, "density_g_per_cm3": 5.75, "volume_Å3_per_atom": 16.74, "magnetic_order": "none", "dimensions_of_bonding": 3, "is_polar": false, "nearest_neighbours_Å": {"P–N": 1.62, "Ba–N": 2.69}, "neighbours": {"Ba1": "7 N at 2.69 to 3.24 Å [2 more N at 3.72 Å]", "Ba2": "7 N at 2.76 to 2.95 Å", "P": "4 N (1 at 1.62, 1 at 1.63 and 2 at 1.74 Å)", "N1": "2 P at 1.74 Å (152° apart) and 4 Ba (2 at 2.76 and 2 at 3.24 Å)", "N2": "1 P at 1.63 Å and 5 Ba at 2.69 to 2.95 Å", "N3": "1 P at 1.62 Å and 5 Ba (3 at 2.79, 1 at 2.81 and 1 at 3.04 Å)"}, "shortest_distances_of_other_pairs_Å": {"Ba–P": 3.18, "Ba–Ba": 3.63}, "lowest_mixture_of_other_formulas": [{"formula": "Ba3P3N7", "space_group": "P2/c", "share_of_atoms": 0.542, "formation_energy_eV_per_atom": -1.146, "structure_is_by_analogy": true}, {"formula": "Ba5PN5", "space_group": "C2/m", "share_of_atoms": 0.458, "formation_energy_eV_per_atom": -0.903, "structure_is_by_analogy": true}], "energy_above_that_mixture_meV_per_atom": -36}, "structure": {"cell": {"a": 5.513, "b": 11.546, "c": 12.626}, "sites": [["Ba", "8f", 0, 0.0529, 0.1425], ["Ba", "8f", 0, 0.1411, 0.5755], ["P", "8f", 0, 0.2406, 0.3265], ["N", "8e", 0.25, 0.2775, 0.25], ["N", "8f", 0, 0.1016, 0.3509], ["N", "8f", 0, 0.1753, 0.9293]], "relaxed_in": "r²SCAN", "before_relaxation": {"source": "a calculated one from the Alexandria database", "space_group": "Cmce", "cell": {"a": 5.573, "b": 11.683, "c": 12.751}, "sites": [["Ba", "8f", 0, 0.0522, 0.1431], ["Ba", "8f", 0, 0.1429, 0.5758], ["P", "8f", 0, 0.2389, 0.3264], ["N", "8e", 0.25, 0.2749, 0.25], ["N", "8f", 0, 0.1006, 0.3518], ["N", "8f", 0, 0.1758, 0.9279]]}}, "notes_on_the_results": {"notes": ["Through its 7 N, Ba1 shares faces with 3 Ba and 1 P, edges with 5 Ba and 2 P, and corners with 7 Ba and 2 P. Through its 7 N, Ba2 shares a face with 1 Ba, edges with 7 Ba and 4 P, and corners with 9 Ba and 1 P. Through its 4 N, P shares a face with 1 Ba, edges with 6 Ba, and corners with 3 Ba and 2 P (P–N–P 152°).", "The crystal lies 41 meV per atom above another structure of this formula, one built by analogy with a form of Sr₂CrN₃, in space group P-1. That structure has a formation energy of −1.112 eV per atom and 17.2 Å³ per atom, and is listed with 12 atoms in its primitive cell. On its own mesh of k-points, that structure's gap is 2.2 eV in r²SCAN.", "The relaxed crystal is itself among the listed phases, one built by analogy with a form of Ca₂PN₃.", "No moments survive from a start with parallel spins.", "The band gap is direct, at a point near k = (0, 0.19, 0). The valence bands are as high at the zone-boundary point k = (0, 0, 0.5), to within 0.01 eV. Here k is in the reciprocal axes of the conventional cell."]}, "run_times": {"relaxation_and_ground_state": ["The learned potential PET-MAD, first guess at the structure, which DFT may not use (24 atoms): 13 s on 4 vCPUs (Intel Xeon).", "r²SCAN single point (24 atoms, 24 k-points, spin-polarised): 20 s on 4 vCPUs (AMD EPYC).", "r²SCAN single point (24 atoms, 147 k-points): 7 s on 16 vCPUs (AMD EPYC).", "r²SCAN relaxation (24 atoms, 24 k-points, 6 steps): 11 s on 16 vCPUs (AMD EPYC).", "r²SCAN single point with band energies, 3 runs (24 atoms, 24 k-points): from 6 s (bands at 32 k-points) to 13 s (bands at 35 k-points) on 16 vCPUs (AMD EPYC), summing to 31 s.", "r²SCAN single point with band energies (24 atoms, 24 k-points, bands at 6 k-points): 14 s on 4 vCPUs (AMD EPYC).", "Together these used 16 vCPU-minutes."]}}